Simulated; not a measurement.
{"formula": "Na2TlCaF8", "space_group": "Pmmm", "property": "relaxed structure and formation energy", "method": {"name": "r²SCAN", "program": "our DFT code", "known_error": "On oxides and halides in our tests, it missed measured formation enthalpies by 0.07 eV per atom and volumes by 1% on average. Its competing phases and elements may have used any of our builds. Put on one zero, their energies agreed within 0.13 meV per atom in nine of ten, but about one magnetic run in fifty ended in another state."}, "notes": ["A learned potential took the relaxation's first steps, and DFT finished it. No distortion of lower symmetry was looked for, except any that an order of spins or orbitals brings, so the crystal may be unstable against one.", "The values with spin–orbit coupling rest on a further run, with no atom moved and the spins started along c. All the others leave it out. In our tests on six compounds, our DFT code and VASP differed by 0.01 eV per atom on average in the coupling's effect on the formation energy.", "The hull is built from a list of measured and predicted phases of these elements, in the same method. Most of those were relaxed by a learned potential and then loosely by DFT, which in a few left the potential's cell as it was.", "Without spin–orbit coupling, which lowers free atoms of Tl, Pb, Bi and Po, the cohesive energy is too high.", "The states at the Fermi level are averaged over about 0.1 eV.", "A label such as F1 counts that element's sites, in the structure's order.", "The formation energy is relative to bcc Na, hcp Tl, fcc Ca and F₂ molecules.", "Our list of phases has no other structure of this formula, so none was compared.", "Without a U, r²SCAN can turn an insulating oxide or halide with moments into a metal.", "r²SCAN can give a metal moments that are too large, or that the real one lacks, and can choose the wrong order."], "structure": {"cell": {"a": 3.922, "b": 5.205, "c": 7.672}, "sites": [["Na", "2q", 0, 0, 0.2464], ["Tl", "1f", 0.5, 0.5, 0], ["Ca", "1h", 0.5, 0.5, 0.5], ["F", "2m", 0, 0.2619, 0], ["F", "2n", 0, 0.2584, 0.5], ["F", "4v", 0.5, 0.2578, 0.2387]], "relaxed_in": "r²SCAN", "before_relaxation": {"source": "a calculated one from the Alexandria database", "space_group": "Pmmm", "cell": {"a": 3.895, "b": 5.567, "c": 7.687}, "sites": [["Na", "2q", 0, 0, 0.2485], ["Tl", "1f", 0.5, 0.5, 0], ["Ca", "1h", 0.5, 0.5, 0.5], ["F", "2m", 0, 0.2658, 0], ["F", "2n", 0, 0.2612, 0.5], ["F", "4v", 0.5, 0.2633, 0.2405]]}}, "values": {"formation_energy_eV_per_atom": -2.696, "energy_above_hull_meV_per_atom": 57, "cohesive_energy_eV_per_atom": 3.81, "band_gap_eV": 0.0, "states_at_fermi_level_per_eV_per_atom": 0.34, "unenhanced_sommerfeld_coefficient_mJ_per_K2_per_mol_of_atoms": 0.79, "density_g_per_cm3": 4.69, "volume_Å3_per_atom": 13.05, "magnetic_order": "ferromagnetic", "kind_of_order_is_decided_in_this_method": true, "net_moment_μB_per_formula_unit": 1.0, "formation_energy_with_spin_orbit_eV_per_atom": -2.685, "band_gap_with_spin_orbit_eV": 0.0, "states_at_fermi_level_with_spin_orbit_per_eV_per_atom": 0.34, "dimensions_of_bonding": 3, "is_polar": false, "nearest_neighbours_Å": {"Tl–F": 2.22, "Ca–F": 2.33, "Na–F": 2.33}, "neighbours": {"Na": "8 F (2 at 2.33, 2 at 2.37 and 4 at 2.38 Å) [NaF₈ cube]", "Tl": "8 F (4 at 2.22 and 4 at 2.32 Å) [TlF₈ cube]", "Ca": "8 F (4 at 2.33 and 4 at 2.37 Å) [CaF₈ cube]", "F1": "2 Tl at 2.32 Å and 2 Na at 2.33 Å", "F2": "2 Ca at 2.33 Å and 2 Na at 2.37 Å", "F3": "1 Tl at 2.22 Å, 1 Ca at 2.37 Å and 2 Na at 2.38 Å"}, "shortest_distances_of_other_pairs_Å": {"Na–Tl": 3.77, "Na–Na": 3.78, "Na–Ca": 3.8, "Tl–Ca": 3.84, "Tl–Tl": 3.92, "Ca–Ca": 3.92}, "lowest_mixture_of_other_formulas": [{"formula": "Na2TlF5", "space_group": "Pnma", "share_of_atoms": 0.667, "formation_energy_eV_per_atom": -2.532, "structure_is_by_analogy": true}, {"formula": "CaF2", "space_group": "Fm-3m", "share_of_atoms": 0.25, "formation_energy_eV_per_atom": -4.245, "structure_is_from": "the Materials Project"}, {"formula": "F2", "space_group": "C2/c", "share_of_atoms": 0.083, "formation_energy_eV_per_atom": -0.048, "structure_is_from": "the Materials Project"}], "energy_above_that_mixture_meV_per_atom": 57}, "notes_on_the_results": {"notes": ["Through its 8 F, Na shares edges with 4 Na, 4 Tl and 4 Ca. Through its 8 F, Tl shares edges with 8 Na, 2 Tl and 2 Ca. Through its 8 F, Ca shares edges with 8 Na, 2 Tl and 2 Ca.", "Its Fermi level lies about 0.4 eV below a gap of about 3.3 eV, with 1 hole between them for every 12 atoms."]}, "run_times": {"relaxation_and_ground_state": ["The learned potential PET-MAD, first guess at the structure, which DFT may not use (12 atoms): 10 s on 4 vCPUs (AMD EPYC).", "Our DFT code, r²SCAN single point, 9 runs (12 atoms): from 11 s (180 k-points, light settings) to 36 s (240 k-points, spin-polarised, light settings) on 4 vCPUs (Intel Xeon), summing to 3.5 min.", "Our DFT code, r²SCAN single point, 17 runs (spin-polarised): from 6 s (24 atoms, 90 k-points, light settings) to 22 s (24 atoms, 280 k-points) on 16 vCPUs, summing to 4.2 min.", "Our DFT code, r²SCAN relaxation, 2 runs (spin-polarised): 15 s (24 atoms, 120 k-points, 6 steps) and 35 s (12 atoms, 240 k-points, 8 steps) on 16 vCPUs.", "Our DFT code, r²SCAN single point with band energies, 2 runs (12 atoms, 560 k-points, spin-polarised): 15 s (bands at 8 k-points) and 29 s (bands at 250 k-points) on 16 vCPUs (Intel Xeon).", "Our DFT code, r²SCAN single point with density of states (12 atoms, 120 k-points, 960-point k-mesh for the density of states, spin-polarised): 21 s on 16 vCPUs (Intel Xeon).", "Our DFT code, r²SCAN+SOC single point with density of states (12 atoms, 120 k-points, 960-point k-mesh for the density of states): 35 s on 16 vCPUs (Intel Xeon).", "Together these used 2.0 vCPU-hours."]}}